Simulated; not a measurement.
{"formula": "K2Ac2PaTe6", "space_group": "C2/m", "property": "relaxed structure and formation energy", "method": {"name": "r²SCAN+rVV10", "program": "dft", "known_error": "On compounds of Pa to Cm in our tests, with or without rVV10, it missed over 50 measured formation enthalpies by 0.07 to 0.08 eV per atom and 147 volumes by 2.2% on average."}, "notes": ["A learned potential took the relaxation's first steps, and DFT finished it. No distortion of lower symmetry was looked for, except any that an order of spins or orbitals brings, so the crystal may be unstable against one.", "The values with spin–orbit coupling rest on a further run, with no atom moved and the spins started along c. All the others leave it out. With Pa to Cm we haven't tested the coupling's effect on the formation energy against measurement, and it can differ much between functionals and between programs.", "The hull is built from a list of measured and predicted phases of these elements, in the same method. Most of those were relaxed by a learned potential and then loosely by DFT, which in a few left the potential's cell as it was.", "In our tests the cohesive energies of Th to Cm missed by up to 1 eV per atom.", "A label such as Te1 counts that element's sites, in the structure's order.", "The formation energy is relative to bcc K, fcc Ac, tetragonal Pa and trigonal Te.", "Our list of phases has no other structure of this formula, so none was compared.", "Few compounds of Pa have been made, so a missing competing phase is likelier than usual.", "A partly filled 5f shell has several states in r²SCAN, and a calculation can end in one that is up to 0.1 eV per atom above the lowest, with another gap and another ranking of the magnetic orders.", "The moments on protactinium are the spins alone, without the orbital moment, which opposes the spin and is usually as large or larger. The real moments on protactinium, and their order, may be quite different, or they may vanish.", "Actinium and protactinium have no stable isotopes, so this crystal is radioactive.", "With moments on an open 5f shell, the gap in r²SCAN+rVV10 was typically one to two thirds of HSE06's in our tests, both without spin–orbit coupling, which may narrow them.", "With spin–orbit coupling a gap in r²SCAN+rVV10 is usually too narrow, so it needn't be nearer the real one than the gap without.", "r²SCAN+rVV10 can choose the wrong magnetic order, or give one to a crystal that really has none."], "caution": "Some of these results are doubtful; see the notes after them.", "values": {"formation_energy_eV_per_atom": -1.528, "energy_above_hull_meV_per_atom": 41, "cohesive_energy_eV_per_atom": 4.38, "band_gap_eV": 0.92, "gap_is_direct": false, "least_direct_gap_eV": 0.94, "density_g_per_cm3": 5.46, "volume_Å3_per_atom": 42.27, "magnetic_order": "ferromagnetic", "kind_of_order_is_decided_in_this_method": false, "net_moment_μB_per_formula_unit": 1.0, "formation_energy_with_spin_orbit_eV_per_atom": -1.522, "band_gap_with_spin_orbit_eV": 0.74, "dimensions_of_bonding": 3, "is_polar": false, "nearest_neighbours_Å": {"Pa–Te": 3.11, "Ac–Te": 3.32, "K–Te": 3.51}, "neighbours": {"K": "6 Te (2 at 3.51, 2 at 3.52 and 2 at 3.58 Å) [KTe₆ octahedron, angles 78 to 98°]", "Ac": "6 Te (2 at 3.32 and 4 at 3.33 Å) [AcTe₆ octahedron, angles 82 to 94°]", "Pa": "6 Te (2 at 3.11 and 4 at 3.12 Å) [PaTe₆ octahedron]", "Te1": "1 Pa at 3.11 Å, 2 Ac at 3.32 Å and 2 K at 3.51 Å", "Te2": "1 Pa at 3.12 Å, 2 Ac at 3.33 Å and 2 K at 3.52 and 3.58 Å"}, "lowest_mixture_of_other_formulas": [{"formula": "K2PaTe3", "space_group": "C2/m", "share_of_atoms": 0.545, "formation_energy_eV_per_atom": -1.274, "structure_is_by_analogy": true}, {"formula": "Ac2Te3", "space_group": "Pnma", "share_of_atoms": 0.455, "formation_energy_eV_per_atom": -1.921, "structure_is_by_analogy": true}], "energy_above_that_mixture_meV_per_atom": 41}, "structure": {"cell": {"a": 8.196, "b": 14.007, "c": 8.565, "beta": 108.97}, "sites": [["K", "4g", 0, 0.1727, 0], ["Ac", "4h", 0, 0.3338, 0.5], ["Pa", "2c", 0, 0, 0.5], ["Te", "4i", 0.236, 0, 0.2796], ["Te", "8j", 0.2337, 0.1564, 0.7218]], "relaxed_in": "r²SCAN+rVV10", "before_relaxation": {"source": "a calculated one from the Alexandria database", "space_group": "C2/m", "cell": {"a": 8.24, "b": 14.062, "c": 8.804, "beta": 108.46}, "sites": [["K", "4g", 0, 0.1717, 0], ["Ac", "4h", 0, 0.3338, 0.5], ["Pa", "2c", 0, 0, 0.5], ["Te", "4i", 0.2372, 0, 0.2865], ["Te", "8j", 0.2302, 0.1565, 0.7147]]}}, "notes_on_the_results": {"notes": ["Another state ties with parallel spins, which are shown by convention.", "Through its 6 Te, Ac shares edges with 3 Ac and 3 Pa. Through its 6 Te, Pa shares edges with 6 Ac. That count leaves out K.", "The magnetic order is undecided, since the lowest states are too close to rank with confidence. The spins lie 8.1 Å or more apart and hardly couple, so they would be paramagnetic at all but the lowest temperatures.", "The band gap is indirect, from Γ to the zone-boundary point k = (0.5, 0.5, −0.5). Both edges of the gap belong to the majority spin. The least direct gap within one spin lies at the zone-boundary point k = (0.5, 0.5, −0.5). Here k is in the reciprocal axes of the conventional cell.", "Spin–orbit coupling changes the gap by at most a third, and on average narrows the direct gaps by under a third of the least one, so the bands are taken not to be inverted by it."]}, "run_times": {"relaxation_and_ground_state": ["The learned potential PET-MAD, first guess at the structure, which DFT may not use (11 atoms): 18 s on 4 vCPUs (AMD EPYC).", "r²SCAN+rVV10 single point, 2 runs (11 atoms): 53 s (36 k-points, light settings) and 2.9 min (3×3×3 k-mesh, spin-polarised) on 4 vCPUs (Intel Xeon).", "r²SCAN+rVV10 single point, 9 runs (spin-polarised): from 38 s (11 atoms, 36 k-points, light settings) to 2.2 min (11 atoms, 128 k-points) on 16 vCPUs (Intel Xeon), summing to 10 min.", "r²SCAN+rVV10 relaxation, 3 runs (spin-polarised): from 2.4 min (11 atoms, 100 k-points, 2 steps) to 9.6 min (22 atoms, 50 k-points, 2 steps) on 16 vCPUs (Intel Xeon), summing to 18 min.", "r²SCAN+rVV10 single point with band energies, 3 runs (11 atoms, spin-polarised): from 90 s (3×3×3 k-mesh, bands at 15 k-points) to 2.8 min (100 k-points, bands at 86 k-points) on 16 vCPUs (Intel Xeon), summing to 6.2 min.", "r²SCAN+rVV10+SOC single point with band energies, 2 runs (11 atoms, 3×3×3 k-mesh): 4.4 min (bands at 15 k-points) and 34 min (with a search for the band edges over many further k-points) on 16 vCPUs (Intel Xeon).", "Together these used 20 vCPU-hours."]}}